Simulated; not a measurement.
{"formula": "BaU2N4", "space_group": "Fd-3m", "property": "relaxed structure and formation energy", "method": {"name": "r²SCAN", "program": "dft", "known_error": "On compounds of Pa to Cm in our tests, with or without rVV10, it missed over 50 measured formation enthalpies by 0.07 to 0.08 eV per atom and 147 volumes by 2.2% on average. Its competing phases and elements may have used any of our builds. Put on one zero, their energies agreed within 0.13 meV per atom in nine of ten, but about one magnetic run in fifty ended in another state."}, "notes": ["A learned potential took the relaxation's first steps, and DFT finished it. No distortion of lower symmetry was looked for, except any that an order of spins or orbitals brings, so the crystal may be unstable against one.", "The values with spin–orbit coupling rest on a further run, with no atom moved and the spins started along c. All the others leave it out. With Pa to Cm we haven't tested the coupling's effect on the formation energy against measurement, and it can differ much between functionals and between programs.", "The hull is built from a list of measured and predicted phases of these elements, in the same method. Most of those were relaxed by a learned potential and then loosely by DFT, which in a few left the potential's cell as it was.", "In our tests the cohesive energies of Th to Cm missed by up to 1 eV per atom.", "The formation energy is relative to bcc Ba, α-U and N₂ molecules.", "Our list of phases has no other structure of this formula, so none was compared.", "A partly filled 5f shell has several states in r²SCAN, and a calculation can end in one that is up to 0.1 eV per atom above the lowest, with another gap and another ranking of the magnetic orders. In our tests against measurement, r²SCAN bound U₂N₃ too strongly, by 0.12 to 0.15 eV per atom, though it had UN's formation energy right.", "The moments on uranium are the spins alone, without the orbital moment, which opposes the spin and is usually as large or larger. The real moments on uranium, and their order, may be quite different, or they may vanish.", "Uranium has no stable isotope, so this crystal is radioactive.", "With spin–orbit coupling a gap in r²SCAN is usually too narrow, so it needn't be nearer the real one than the gap without.", "r²SCAN can choose the wrong magnetic order, or give one to a crystal that really has none."], "structure": {"origin_choice": 2, "cell": {"a": 10.074}, "sites": [["Ba", "8a", 0.125, 0.125, 0.125], ["U", "16d", 0.5, 0.5, 0.5], ["N", "32e", 0.2768, 0.2768, 0.2768]], "relaxed_in": "r²SCAN", "before_relaxation": {"source": "a guess, made by putting other elements into another crystal's structure, and relaxing or resizing it with learned potentials", "space_group": "Fd-3m", "origin_choice": 2, "cell": {"a": 10.071}, "sites": [["Ba", "8a", 0.125, 0.125, 0.125], ["U", "16d", 0.5, 0.5, 0.5], ["N", "32e", 0.2763, 0.2763, 0.2763]]}}, "values": {"formation_energy_eV_per_atom": -1.552, "energy_above_hull_meV_per_atom": 0, "cohesive_energy_eV_per_atom": 6.14, "band_gap_eV": 0.59, "gap_is_direct": true, "least_direct_gap_eV": 0.59, "density_g_per_cm3": 8.7, "volume_Å3_per_atom": 18.26, "magnetic_order": "ferromagnetic", "kind_of_order_is_decided_in_this_method": true, "net_moment_μB_per_formula_unit": 2.0, "formation_energy_with_spin_orbit_eV_per_atom": -1.592, "band_gap_with_spin_orbit_eV": 0.44, "dimensions_of_bonding": 3, "is_polar": false, "nearest_neighbours_Å": {"U–N": 2.28, "Ba–N": 2.65}, "neighbours": {"Ba": "4 N at 2.65 Å [BaN₄ tetrahedron]", "U": "6 N at 2.28 Å and 6 U at 3.56 Å [UN₆ octahedron, angles 76 to 104°]", "N": "3 U at 2.28 Å and 1 Ba at 2.65 Å"}, "lowest_mixture_of_other_formulas": [{"formula": "Ba3U4N9", "space_group": "R-3m", "share_of_atoms": 0.762, "formation_energy_eV_per_atom": -1.466, "structure_is_from": "Alexandria"}, {"formula": "U2N3", "space_group": "Ia-3", "share_of_atoms": 0.238, "formation_energy_eV_per_atom": -1.669, "structure_is_from": "the Materials Project"}], "energy_above_that_mixture_meV_per_atom": -37}, "notes_on_the_results": {"notes": ["Through its 4 N, Ba shares corners with 12 U. Through its 6 N, U shares edges with 6 U, and corners with 6 Ba.", "The relaxed crystal is itself among the listed phases, one built by analogy with a form of BaPa₂N₄.", "The band gap is direct, at Γ. Both edges of the gap belong to the majority spin. r²SCAN puts the filled 5f levels of uranium too high and the empty ones too low, so the real gap may be much wider than r²SCAN's.", "Spin–orbit coupling changes the gap by at most a third, and on average narrows the direct gaps by under a third of the least one, so the bands are taken not to be inverted by it."]}, "run_times": {"relaxation_and_ground_state": ["The learned potential PET-OMat, first guess at the structure, which DFT may not use (14 atoms): 7 s on 4 vCPUs (Intel Xeon).", "r²SCAN single point, 8 runs: from 7 s (14 atoms, 4×4×4 k-mesh, light settings) to 35 s (28 atoms, 32 k-points, spin-polarised, light settings) on 4 vCPUs, summing to 2.4 min.", "r²SCAN single point, 2 runs (spin-polarised): 13 s (14 atoms, 6×6×6 k-mesh) and 34 s (28 atoms, 108 k-points) on 16 vCPUs (AMD EPYC).", "r²SCAN relaxation (14 atoms, 4×4×4 k-mesh, spin-polarised, 6 steps): 86 s on 4 vCPUs (AMD EPYC).", "r²SCAN single point with band energies (14 atoms, 6×6×6 k-mesh, bands at 32 k-points, spin-polarised): 19 s on 16 vCPUs (Intel Xeon).", "r²SCAN single point with band energies, 2 runs (14 atoms, spin-polarised): 16 s (4×4×4 k-mesh, bands at 9 k-points) and 18 s (6×6×6 k-mesh, bands at 2 k-points) on 4 vCPUs (AMD EPYC).", "r²SCAN+SOC single point with band energies, 2 runs (14 atoms, 4×4×4 k-mesh): 13 s (with a search for the band edges over many further k-points) and 28 s (bands at 9 k-points) on 16 vCPUs.", "Together these used 46 vCPU-minutes."]}}